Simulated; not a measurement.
{"formula": "SrNb2V2O11", "space_group": "Cm", "property": "point defect", "of": {"defect": "Sr vacancy"}, "method": {"name": "r²SCAN supercell at one k-point, searched from several starting structures in PBEsol, corrected for its size, and set against HSE06's band edges", "program": "VASP 6.6.1, with our DFT code for the band edges and the permittivity, and pydefect 0.10.1 for the correction", "known_error": "This sort of defect wasn't checked systematically, but donors' levels deeper than 0.1 eV were 0.4 eV from measured ones on average, and anion vacancies' 0.6 eV; formation energies were 0.5 eV off for Schottky and Frenkel pairs, nearly all in halides, and a like calculation of neutral oxygen vacancies was 0.8 eV off."}, "notes": ["Only the nearest neighbours are listed, so longer bonds may be left out.", "The remaining notes are on the crystal's structure and ground state.", "In our tests on thirteen oxides of pentavalent V, the gap in r²SCAN was from 13% narrower than the measured one to 30% wider, and more often wider."], "caution": "Some of these results are doubtful; see the notes after them.", "values": {"stable_charges": null, "transition_levels": null, "formation_energy_with_fermi_level_at_valence_band_top_eV": null, "formation_energy_with_fermi_level_in_mid_gap_eV": null}, "structure": {"cell": {"a": 9.526, "b": 5.552, "c": 9.504, "beta": 109.22}, "sites": [["Sr", "2a", 0, 0, 0], ["Nb", "2a", 0.0863, 0, 0.3896], ["Nb", "2a", 0.8271, 0, 0.6116], ["V", "2a", 0.3659, 0, 0.185], ["V", "2a", 0.5735, 0, 0.8157], ["O", "2a", 0.2326, 0, 0.2714], ["O", "2a", 0.2718, 0, 1.0063], ["O", "2a", 0.5986, 0, -0.0057], ["O", "2a", 0.7466, 0, 0.7896], ["O", "2a", 0.9269, 0, 0.4687], ["O", "4b", 0.192, 0.2505, 0.5164], ["O", "4b", 0.4745, 0.2593, 0.2262], ["O", "4b", 0.4743, 0.2592, 0.7445]], "relaxed_in": "r²SCAN", "starting_structure": "a calculated one from the Open Quantum Materials Database"}, "ground_state": {"method": "r²SCAN", "program": "our DFT code", "energy_above_hull_meV_per_atom": 0, "magnetic_order": "none"}, "notes_on_the_results": {"notes": ["By its imaginary polar vibration the perfect crystal would distort at 0 K, and these numbers are for the undistorted form.", "Charges from +2 to −2 were calculated, in a supercell of 48 atoms whose images lie 9.5 Å apart. There, at one mean-value k-point, away from Γ, VASP relaxed 45 defect structures with PBEsol, and then, with r²SCAN, the best at each charge that the defect held. A relaxation stops, often at its first step in the second functional, once it is predicted to gain under 4 meV more in the first or 8 meV in the second, and that gain is counted. One that runs out of steps may have up to 50 meV left. The size correction (after Kumagai and Oba) uses a static permittivity taken as 14 to 152 by axis. In our DFT code's perturbation theory with r²SCAN a polar vibration is imaginary, at 41i cm⁻¹, so the crystal has no static permittivity of its own, and that vibration is taken as real and very soft.", "The band edges are HSE06's, by our DFT code, 3.7 eV apart. Aligned by the mean electrostatic potential, HSE06's valence-band top lies 0.66 eV below r²SCAN's, and its conduction-band bottom 0.36 eV above r²SCAN's, whose gap is 2.67 eV with the supercell's settings. Unless it is said below, a deep level stays put while those edges move, so its depth changes by that edge's shift.", "The defect's levels aren't settled, since at a charge of +2 the whole cell rearranged. Started from the same rearrangement, the perfect supercell gains nothing that matters in PBEsol, so the rearrangement is the defect's own, and reaches too far for this cell.", "The study goes on without counting those runs of the defect, so none of the numbers below is settled. As the Fermi level rises through the gap, the defect's charge goes from +1 to 0, then −2. (+1/0) lies 0.96 eV above the valence-band top and 2.74 eV below the conduction-band bottom. (0/−2) lies 1.12 eV above the valence-band top and 2.57 eV below the conduction-band bottom. It takes more than one electron at once (negative U), and there the charge −1 lies 0.39 eV higher with its hole self-trapped (and its self-interaction taken out).", "At a charge of −2, its 9 nearest O (at first 2.57 to 2.94 Å away) move by up to 0.3 Å outwards. At a charge of 0, one O atom nearby moves 1.0 Å, and then has 1 O at 1.47 Å, while 2 other O atoms move 0.6 to 0.7 Å. At a charge of +1, with one unpaired electron and 80% of the atoms' spin on two O, one O atom nearby moves 1.1 Å towards the site, and then has 1 O at 1.35 Å, while one other O atom moves 0.8 Å.", "Formation energy, not settled: 1.86 eV with the Fermi level in mid-gap (2.35 eV at the valence-band top and −1.84 eV at the conduction-band bottom), under the conditions of growth that favour the defect most, with a chemical potential, counted from the element at 0 K, of −6.76 eV for Sr, in equilibrium with O₂ gas at 1000 K and 1 bar and solid NbVO₅ from the Materials Project. Under the conditions that favour it least, it costs 0.84 eV more. Where the energy is below zero, the defect would form until it had moved the Fermi level.", "At a charge of +1 the defect can capture an electron from the conduction-band bottom, which frees 2.74 eV. Its luminescence isn't settled, since its levels aren't, so these numbers are only for information. The atoms then move, by 2.9 amu^½ Å in mass-weighted distance, and give 1.26 eV to phonons, so the emission peaks at 1.48 eV. Of that relaxation, 0.47 eV is the correction for the cell's size, mostly for the ions' polarisation beyond it. The motion and its forces are only those within the cell. By the forces that set off that motion, the phonons' mean energy is 86 meV, and so the Huang–Rhys factor is 15. That makes the band 0.78 eV wide at half its height in the cold, and 0.80 eV at 300 K. The two states' parabolas cross 0.43 eV up, which is the classical barrier to capture without light. Any error in HSE06's gap passes into these energies.", "At a charge of +2 and 0 at least one starting structure didn't settle, or rearranged the whole cell, and is left out. At a charge of 0 or above, the vacancy's holes can bond the anions around it in many ways. So further starting structures brought those anions together, or moved one towards the empty site. The most promising new structures, if any, were also relaxed in r²SCAN, and count where it finds them clearly lower. A still lower one isn't ruled out.", "These further numbers aren't settled. A state at a charge of +2 isn't counted, since the whole cell rearranged. If it is counted, then by r²SCAN's own states, at +2, +1, 0 and −2, without the trapped one, (+2/−2) lies 1.17 eV above the valence-band top."]}, "run_times": {"this_property": ["Our DFT code, r²SCAN single point (16 atoms, 32 k-points): 12 s on 4 vCPUs (AMD EPYC).", "Our DFT code, HSE06 single point (16 atoms, 32 k-points): 45 s on 16 vCPUs (AMD EPYC).", "Our DFT code, r²SCAN single point with band energies (16 atoms, 81 k-points, bands at 4 k-points): 20 s on 4 vCPUs (AMD EPYC).", "Our DFT code, r²SCAN DFPT Γ-point phonons, permittivity and Born charges with their ground state (16 atoms, 64 k-points, further k-points of its own for the field's response): 40 s on 16 vCPUs (AMD EPYC).", "pydefect, finite-size charge corrections, 44 runs: 2 to 6 s each on 4 vCPUs, summing to 2.0 min.", "Its runs, timed or not, include those on the perfect crystal, and any on an element, but not those behind its hull of competing phases."]}}